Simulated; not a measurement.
{"formula": "Ca3Ge", "space_group": "P2_1/m", "property": "relaxed structure and formation energy", "method": {"name": "r²SCAN", "program": "dft", "known_error": "On alloys and other crystals with few anions or none in our tests, it missed measured formation enthalpies by 0.05 eV per atom and volumes by 1.5% on average. Its competing phases and elements may have used any of our builds. Put on one zero, their energies agreed within 0.13 meV per atom in nine of ten, but about one magnetic run in fifty ended in another state."}, "notes": ["DFT took every step of the relaxation. No distortion of lower symmetry was looked for, except any that an order of spins or orbitals brings, so the crystal may be unstable against one.", "A label such as Ca1 counts that element's sites, in the structure's order.", "The formation energy is relative to fcc Ca and diamond Ge.", "r²SCAN can give a metal moments that are too large, or that the real one lacks, and can choose the wrong order."], "caution": "Some of these results are doubtful; see the notes after them.", "structure": {"cell": {"a": 7.638, "b": 4.438, "c": 8.027, "beta": 102.49}, "sites": [["Ca", "2e", 0.0948, 0.25, 0.373], ["Ca", "2e", 0.5985, 0.25, 0.3187], ["Ca", "2e", 0.7881, 0.25, 0.9495], ["Ge", "2e", 0.1596, 0.25, 0.7837]], "relaxed_in": "r²SCAN", "before_relaxation": {"source": "a calculated one from the Alexandria database", "space_group": "P2_1/m", "cell": {"a": 7.664, "b": 4.467, "c": 8.006, "beta": 102.72}, "sites": [["Ca", "2e", 0.0948, 0.25, 0.3713], ["Ca", "2e", 0.5972, 0.25, 0.3243], ["Ca", "2e", 0.785, 0.25, 0.9495], ["Ge", "2e", 0.1614, 0.25, 0.7843]]}}, "values": {"formation_energy_eV_per_atom": -0.449, "cohesive_energy_eV_per_atom": 2.98, "band_gap_eV": 0.0, "states_at_fermi_level_per_eV_per_atom": 0.06, "unenhanced_sommerfeld_coefficient_mJ_per_K2_per_mol_of_atoms": 0.15, "density_g_per_cm3": 2.41, "volume_Å3_per_atom": 33.21, "magnetic_order": "antiferromagnetic", "kind_of_order_is_decided_in_this_method": false, "net_moment_μB_per_formula_unit": 0.0, "dimensions_of_bonding": 3, "is_polar": false, "nearest_neighbours_Å": {"Ca–Ge": 3.04}, "neighbours": {"Ca1": "3 Ge (2 at 3.04 and 1 at 3.23 Å) and 9 Ca at 3.53 to 3.96 Å", "Ca2": "2 Ge at 3.11 Å (91° apart) and 7 Ca at 3.57 to 3.96 Å", "Ca3": "3 Ge (2 at 3.05 and 1 at 3.38 Å) and 8 Ca at 3.57 to 3.94 Å", "Ge": "8 Ca at 3.04 to 3.38 Å"}, "energy_above_hull_meV_per_atom": null}, "notes_on_the_results": {"notes": ["The energy above the hull has no value, since the competing phases weren't searched for spins that no one atom holds, which could lower them too. Nor were the elements, so the formation energy may be too low. The crystal's state without spin lies at least 107 meV per atom above the hull, by our list of measured and predicted phases in the same method, and perhaps much more.", "The states at the Fermi level are averaged over about 0.1 eV. Its bands overlap so little that this average may be what gives it most of them, so they and the Sommerfeld coefficient are only rough.", "Started from a learned potential's guess instead, DFT relaxes the crystal into another form, which isn't clearly lower.", "The magnetic order is undecided, since the lowest states are too close to rank with confidence. The spin density's absolute value adds up to 0.88 μB per formula unit, and the moments within atomic spheres, without their signs, to 0.06. Before it's relaxed, this state lies 13.2 meV per atom below the one without spin. Another pattern of the spins is too close in energy to rank, so the pattern is in doubt, and with it the bands near the Fermi level. DFT often gives a crystal a spread spin that the real one lacks, so that spin, and any gap that it opens, may not be real.", "The lowest ferrimagnetic state lies 0.7 meV per atom above this one, with the full k-points and before either is relaxed.", "Any gap is under 0.05 eV, as the valence and conduction bands touch or nearly do."]}, "run_times": {"relaxation_and_ground_state": ["The learned potential PET-MAD, first guess at the structure, which DFT may not use (8 atoms): 14 s on 4 vCPUs (AMD EPYC).", "r²SCAN single point, 12 runs (8 atoms): from 14 s (150 k-points, light settings) to 85 s (120 k-points, spin-polarised, light settings) on 4 vCPUs (Intel Xeon), summing to 8.6 min.", "r²SCAN single point (8 atoms, 150 k-points, spin-polarised, light settings): 6 s on 16 vCPUs (Intel Xeon).", "r²SCAN relaxation, 5 runs (8 atoms): from 17 s (144 k-points, 6 steps) to 25 s (384 k-points, 5 steps) on 16 vCPUs, summing to 98 s.", "r²SCAN relaxation, 3 runs (8 atoms): from 7 s (54 k-points, 2 steps) to 15 s (54 k-points, 4 steps) on 4 vCPUs (Intel Xeon), summing to 36 s.", "r²SCAN single point, 26 runs: from 10 s (8 atoms, 64 k-points, light settings) to 7.5 min (16 atoms, 192 k-points, spin-polarised) on 4 vCPUs (Intel Xeon), summing to 49 min.", "r²SCAN relaxation (16 atoms, 84 k-points, spin-polarised, 7 steps): 2.3 min on 16 vCPUs (Intel Xeon).", "r²SCAN single point with band energies (16 atoms, 192 k-points, bands at 93 k-points, spin-polarised): 89 s on 16 vCPUs (Intel Xeon).", "r²SCAN single point with band energies, 2 runs (16 atoms, 192 k-points, spin-polarised): 4.2 min (bands at 30 k-points) and 4.9 min (bands at 19 k-points) on 4 vCPUs (Intel Xeon).", "Together these used 6.0 vCPU-hours."]}}